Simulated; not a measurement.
{"step": "the O vacancy + H₂ → 2 H on its cations", "site": "a vacancy of O", "place": "5.6 Å into the amorphous HfO₂ from interface 2, amorphous InGaZnO₄ over amorphous HfO₂", "stack": "amorphous HfO₂ on amorphous InGaZnO₄", "series": ["the reactions of one O vacancy (at O194, a vacancy of O) in a stack of amorphous HfO₂ on amorphous InGaZnO₄, by the reagent", "the step the O vacancy + H₂ → 2 H on its cations, at the O vacancy of amorphous HfO₂ in a stack of amorphous HfO₂ on amorphous InGaZnO₄, by its depth at interface 2, amorphous InGaZnO₄ over amorphous HfO₂", "the O vacancy + H₂ → 2 H on its cations, at the vacancy that O194 leaves in a stack of amorphous HfO₂ on amorphous InGa₃Zn₂O₈, and in stacks made from the same glass, by the channel's share of In among In and Ga"], "model": "The clean cell has 260 atoms and is 11.0 × 11.0 Å in the plane. It repeats 14 Å of amorphous InGaZnO₄ and 12 Å of amorphous HfO₂, with no vacuum. The periodic stack has 14 Å of amorphous InGaZnO₄ and 12 Å of amorphous HfO₂, with two abrupt interfaces and no hydrogen. Both glasses were melted and quenched together, with walls to keep their cations from mixing, on the learned potential NEP89, and then annealed on the learned potential PET-MAD, while a restraint kept the layers from polarising along the normal. This one was chosen from 8 that r²SCAN relaxed, by their energies, gaps, built-in fields and odd coordinations. r²SCAN aged it by keeping whichever of 280 local disturbances lowered it, and relaxed its atoms and its period at a fixed area. It is one model of many possible local structures.", "method": "Plane-wave PAW DFT in our DFT code, with waves that fade out about a cutoff of 510 eV and end at 561, the one k-point (¼, ¼, ¼) and 0.01 eV of Gaussian smearing. A model of springs sketched routes for this step, with its possible partners and the sides from which they meet. A learned potential followed those, and proposed 3 routes. The meta-GGA r²SCAN took a single point at each one's top, and relaxed the ends of the lowest 2, with all atoms free in a fixed lattice. It ran a climbing-image nudged elastic band of five inner images on 1 of them. That path dipped under an end, so it was run again from the dip. The values in the screened hybrid HSE06, the double range-separated hybrid HISS, r²SCAN+rVV10 and the GGA RPBE are single points on r²SCAN's structures. The periodic images of each stage's fitted dipole are removed by this study's own model of layered dielectrics. Every functional's start, top and end were solved with a search for lower electronic states. This is one step at one site of one model, and another mechanism can be lower. The energies have no vibrations, tunnelling or temperature.", "known_errors": "Against 10 measured activation energies of H₂'s reaction with dangling bonds and of the H's loss, with zero-point terms, HSE06 was 0.35 eV off on average (16% of their size). That missed our marks, but beat predicting no change between like cases. The others' mean misses were: HISS 0.36 eV (17%), r²SCAN 0.39 eV (18%). At the Si and Ge of a channel, its barriers counted from H₂ in the gas were on average 0.33 eV too low (21%), and its energies to free an H atom 0.48 eV too high (18%). Some of the measured barriers count from H₂ dissolved in the oxide, which could move that first error by 0.1 eV (6%) either way. Those are all in Si, SiGe, SiC or SiO₂, and no other material's, passivant's or step's energy was checked. In 162 cases drawn at random, a wider search from another seed found a top over 0.1 eV lower in r²SCAN for 11, by up to 1.05 eV (65% of its barrier). In 124 cases, VASP's r²SCAN barrier on the same structures differed by 0.01 eV on average (0.9%).", "notes": ["In r²SCAN the start's H₂ is stretched, so it is bound to the site and not free.", "In r²SCAN an atom over 5 Å away moves by over 0.4 Å between the ends, so the energies may include a change in the stack itself.", "The hybrids' values are single points on r²SCAN's path.", "In HSE06, HISS, r²SCAN, r²SCAN+rVV10 and RPBE the start has two electrons in the stack's own bands, or on atoms further from the site. Its energy then may depend on this thin cell, so no barrier or reaction energy uses it.", "In HSE06, HISS, r²SCAN, r²SCAN+rVV10 and RPBE the top has an electron in the stack's own bands, or on atoms further from the site. Its energy then may depend on this thin cell, so no barrier or reaction energy uses it."], "conventions": "The reaction energy is the end's less the start's. Each is this route's own local minimum, with the reactants or the products side by side, and their lowest form can lie well under it. Atoms keep their numbers in the clean stack, but for added ones and the site's own H, which follow those, and z runs across the layers. Each near atom is given in one periodic image, so a bond may cross the cell's edge. An IAO charge is an atom's charge in our DFT code's intrinsic atomic orbitals.", "bonds_in_r²SCAN": {"broken": ["In23–O79", "In23–O90", "In39–O204", "O72–Hf168", "O88–Hf167", "O89–Hf174", "O92–Hf163", "O97–Hf170", "O136–Hf146", "Hf172–O201", "H261–H262"], "formed": ["In23–O113", "In28–O90", "Zn57–O117", "O67–Hf145", "O72–Hf170", "O92–Hf180", "O97–Hf172", "O97–Hf179", "O120–Hf168", "O128–Hf172", "O136–Hf171", "Hf153–O184", "Hf158–O219", "Hf158–H262", "Hf163–H261", "Hf168–O248", "Hf177–H261", "Hf177–H262", "Hf178–O242"]}, "paths": {"r²SCAN": {"note": "These energies are of the electronic state that the band followed. With the atoms unmoved, the search for lower states lowered the top by 0.28 eV. Only the start, top and end were searched.", "distance_along_it_angstrom": [0.0, 1.38, 2.63, 3.75, 4.95, 6.61, 8.14], "uncorrected_energy_eV": [0.0], "lengths_angstrom": {"In23–O79": [2.32, 2.92, 3.02, 3.14, 3.13, 3.01, 3.05], "In23–O90": [2.23, 2.69, 2.84, 2.94, 2.97, 2.9, 2.89], "In23–O113": [2.92, 2.29, 2.24, 2.18, 2.16, 2.14, 2.12], "In28–O90": [2.64, 2.44, 2.39, 2.36, 2.34, 2.35, 2.34], "In39–O204": [2.43, 2.52, 2.53, 2.49, 2.55, 2.87, 3.03], "Zn57–O117": [2.39, 2.35, 2.32, 2.26, 2.18, 2.1, 2.09], "O67–Hf145": [3.25, 3.21, 3.2, 3.19, 3.17, 2.98, 2.8], "O72–Hf168": [1.98, 2.0, 2.87, 3.13, 3.19, 3.33, 3.43], "O72–Hf170": [3.43, 3.28, 2.44, 2.29, 2.22, 2.1, 2.04], "O88–Hf167": [2.57, 2.71, 2.92, 3.03, 3.21, 3.51, 3.6], "O89–Hf174": [2.2, 2.23, 2.27, 2.34, 2.57, 3.02, 3.23], "O92–Hf163": [2.17, 2.19, 2.23, 2.27, 2.41, 3.01, 3.31], "O92–Hf180": [3.31, 3.26, 3.23, 3.19, 3.15, 2.82, 2.44], "O97–Hf170": [2.06, 2.1, 2.2, 2.25, 2.42, 3.13, 3.41], "O97–Hf172": [3.5, 3.38, 3.13, 3.0, 2.67, 2.25, 2.15], "O97–Hf179": [3.09, 3.1, 3.17, 3.2, 3.01, 2.27, 2.21], "O120–Hf168": [3.3, 3.07, 2.46, 2.32, 2.25, 2.16, 2.09], "O128–Hf172": [3.21, 3.09, 3.02, 3.03, 2.87, 2.66, 2.78], "O136–Hf146": [2.21, 2.27, 2.3, 2.37, 2.4, 2.47, 3.08], "O136–Hf171": [3.04, 2.88, 2.87, 2.86, 2.88, 2.87, 2.4], "Hf153–O184": [3.56, 3.55, 3.46, 3.4, 3.32, 2.77, 2.23], "Hf158–O219": [3.26, 3.18, 3.14, 2.99, 2.86, 2.8, 2.81], "Hf158–H262": [2.24, 2.24, 2.24, 1.94, 1.87, 1.87, 1.87], "Hf163–H261": [3.45, 3.05, 2.89, 2.6, 2.04, 2.07, 2.02], "Hf166–H261": [3.5, 3.26, 3.22, 3.14, 3.05, 2.97, 3.07], "Hf168–O248": [3.11, 2.71, 2.11, 2.09, 2.12, 2.1, 2.12], "Hf172–O201": [2.35, 2.5, 2.95, 3.09, 3.37, 3.68, 3.74], "Hf177–H261": [2.51, 2.41, 2.31, 2.18, 2.1, 2.09, 2.04], "Hf177–H262": [3.27, 3.16, 2.9, 2.33, 2.06, 2.02, 2.06], "Hf178–O242": [3.55, 3.49, 3.37, 3.29, 3.13, 2.72, 2.45], "H261–H262": [0.79, 0.82, 0.78, 1.05, 1.83, 1.85, 1.85]}}}, "hydrogen's_vibrations_in_r²SCAN": {"moving_atoms_with_all_others_held": ["H261", "H262"], "harmonic_modes_per_cm": {"start": [262, 678, 845, 1099, 1257, 3442], "top": ["564i", 441, 799, 990, 1485, 1509], "end": [785, 1018, 1107, 1455, 1586, 1676]}, "zero_point_energy_to_add_eV": {"barrier": {"H": -0.146, "D": -0.103}, "reverse_barrier": {"H": -0.149, "D": -0.105}, "reaction_energy": {"H": 0.003, "D": 0.002}}}, "electrons_in_HSE06": {"gap of amorphous InGaZnO₄, eV": 2.62, "start": {"iao_charges": {"H261": -0.09, "H262": 0.15, "Hf158": 1.55, "Hf177": 1.48, "Hf163": 1.53, "Hf166": 1.5}}, "top": {"iao_charges": {"H261": -0.08, "H262": -0.01, "Hf158": 1.36, "Hf177": 1.43, "Hf163": 1.5, "Hf166": 1.49}, "hirshfeld_spins": {"Hf158": 0.25, "H262": 0.19, "H261": 0.13, "Hf163": 0.07}}, "end": {"iao_charges": {"H261": -0.23, "H262": -0.23, "Hf158": 1.37, "Hf177": 1.4, "Hf163": 1.45, "Hf166": 1.51}, "localised orbitals over the valence edge of amorphous InGaZnO₄": [{"eV": 1.17, "spin": "both", "filling": 1.0, "largest_shares": {"H262": 0.39, "H261": 0.08, "O241": 0.08, "Hf158": 0.07}}]}}, "ends_in_r²SCAN": {"start": [{"atom": "H261", "bonds_angstrom": {"H262": 0.795, "Hf158": 2.055}, "bond_angles_degrees": [92.6]}, {"atom": "H262", "bonds_angstrom": {"H261": 0.795}}, {"atom": "Hf158", "bonds_angstrom": {"O226": 1.935, "O258": 2.046, "H261": 2.055, "O223": 2.096, "O100": 2.106, "O241": 2.24}}, {"atom": "Hf177", "bonds_angstrom": {"O252": 2.02, "O87": 2.025, "O120": 2.073, "O239": 2.094, "O255": 2.095, "O241": 2.139}}, {"atom": "Hf163", "bonds_angstrom": {"O97": 2.018, "O202": 2.034, "O252": 2.058, "O88": 2.088, "O92": 2.172, "O223": 2.296, "O127": 2.456}}, {"atom": "Hf166", "bonds_angstrom": {"O126": 1.969, "O92": 2.048, "O184": 2.073, "O202": 2.076, "O247": 2.101, "O219": 2.105}}], "end": [{"atom": "H261", "bonds_angstrom": {"Hf158": 1.968, "Hf163": 2.024, "Hf177": 2.041}, "bond_angles_degrees": [105.1, 117.2, 119.1]}, {"atom": "H262", "bonds_angstrom": {"Hf158": 1.867, "Hf177": 2.059}, "bond_angles_degrees": [108.3]}, {"atom": "Hf158", "bonds_angstrom": {"H262": 1.867, "H261": 1.968, "O226": 2.001, "O258": 2.036, "O100": 2.169, "O223": 2.173, "O241": 2.469, "O219": 2.814}}, {"atom": "Hf177", "bonds_angstrom": {"O87": 2.034, "H261": 2.041, "H262": 2.059, "O252": 2.102, "O241": 2.114, "O255": 2.205, "O239": 2.316, "O120": 2.375}}, {"atom": "Hf163", "bonds_angstrom": {"O202": 1.986, "O97": 2.013, "H261": 2.024, "O252": 2.093, "O223": 2.13, "O88": 2.163, "O127": 2.463}}, {"atom": "Hf166", "bonds_angstrom": {"O92": 1.991, "O126": 1.992, "O202": 2.038, "O219": 2.042, "O247": 2.089, "O184": 2.752}}]}, "near_atoms_in_r²SCAN_angstrom": {"start": {"H262": [-0.32, 0.72, 0.4], "H261": [-0.06, 0.23, -0.16], "Hf158": [1.86, 0.96, -0.04], "O87": [-1.66, -0.95, -0.99], "Hf177": [-0.1, -1.18, -2.25], "O219": [-0.96, 1.71, 1.41], "O241": [1.79, -0.92, -1.27], "O200": [0.35, -2.48, 0.64], "O100": [2.03, -0.38, 1.58], "O106": [-1.2, -0.92, 2.11], "Hf151": [0.66, -1.68, 2.53], "Hf142": [-1.83, -2.3, 0.59], "O258": [1.75, 2.17, 1.6], "O252": [-0.06, 0.78, -2.75], "O223": [1.37, 2.65, -1.17], "O92": [-2.35, 1.98, -1.55], "Hf166": [-2.24, 2.93, 0.26], "Hf163": [-0.53, 2.76, -2.46], "Hf162": [-2.4, 0.87, 2.78], "O226": [3.71, 0.87, -0.58], "O120": [0.33, -3.18, -1.92], "Hf145": [0.09, 3.11, 2.54], "O247": [-3.52, 1.49, 1.09], "O239": [-1.74, -1.81, -3.38], "Hf180": [-3.42, -1.09, -2.12], "O202": [-0.96, 4.04, -0.94], "O255": [0.78, -1.28, -4.14], "O184": [-1.34, 4.22, 1.62], "O204": [-1.43, 2.45, 3.84], "Hf170": [1.04, 0.79, -4.6], "O97": [0.41, 2.73, -4.24], "Hf153": [-0.61, -4.99, -1.37], "Hf168": [-0.94, -2.74, -4.94], "Hf167": [-4.07, 2.23, -2.66], "O88": [-2.04, 3.35, -3.78], "In39": [-0.22, 1.1, 5.45], "O126": [-3.45, 4.48, 0.35], "O127": [0.67, 4.88, -2.73], "O248": [-1.87, -4.86, -2.86], "Hf172": [3.89, 2.37, -4.34], "Hf171": [2.45, -2.27, -5.14], "O72": [-0.55, -1.57, -6.5], "O242": [2.38, 2.07, -5.6], "Hf178": [-0.98, 3.23, -5.66], "O67": [-1.55, -5.33, 3.69], "O201": [-4.89, 3.13, -4.46], "Hf179": [1.75, -5.5, -4.4], "Hf146": [-4.27, -2.93, -5.28], "O136": [5.27, -1.37, -5.85], "O117": [-2.86, 4.23, -5.95], "O89": [4.89, 1.67, -6.17], "O128": [2.66, 4.79, -6.04], "Hf174": [-4.44, 3.08, -6.46], "O113": [-0.62, 3.61, -7.7], "In23": [0.34, 1.91, -9.88], "Zn57": [-2.16, 4.76, -8.17], "O90": [2.33, 1.92, -10.89], "In28": [4.65, 0.82, -10.28], "O79": [0.23, 0.04, -11.25]}, "top, those over 0.1 Å from the start": {"H262": [0.0, 0.0, 0.0], "H261": [-0.13, 0.73, -0.75], "Hf158": [1.66, 1.02, 0.03], "O87": [-1.77, -0.88, -0.91], "Hf177": [-0.12, -0.96, -2.13], "O252": [-0.5, 0.69, -3.16], "O92": [-2.48, 1.99, -1.62], "Hf163": [-0.49, 2.64, -2.47], "O226": [3.56, 0.9, -0.52], "O120": [0.19, -3.14, -2.04], "O239": [-1.82, -1.74, -3.26], "Hf180": [-3.49, -1.0, -2.1], "O202": [-1.02, 4.02, -1.03], "O255": [0.83, -1.36, -3.99], "Hf170": [0.68, 0.57, -4.89], "Hf168": [-0.86, -3.21, -4.1], "Hf167": [-4.29, 2.21, -2.59], "O88": [-1.84, 3.56, -3.75], "O126": [-3.46, 4.39, 0.4], "O127": [0.73, 5.01, -2.76], "O248": [-1.74, -4.74, -2.98], "Hf172": [3.46, 2.3, -4.36], "O72": [-0.41, -0.95, -6.22], "O242": [2.08, 1.96, -5.75], "Hf178": [-0.87, 3.42, -5.57], "O201": [-4.6, 3.24, -4.42], "Hf179": [1.92, -5.44, -4.37], "Hf146": [-4.14, -2.85, -5.25], "O136": [5.12, -1.34, -5.78], "O117": [-2.76, 4.29, -6.01], "O89": [4.72, 1.81, -6.06], "O128": [2.84, 4.77, -6.01], "Hf174": [-4.4, 3.16, -6.4], "O113": [-0.47, 3.7, -7.76], "In23": [0.12, 2.28, -9.31], "O90": [2.56, 1.77, -10.87], "O79": [0.3, -0.06, -11.4]}, "end, those over 0.1 Å from the start": {"H262": [0.19, -0.22, -0.09], "H261": [0.07, 1.2, -1.28], "Hf158": [1.53, 1.08, 0.03], "O87": [-1.76, -0.78, -0.92], "Hf177": [-0.09, -0.68, -2.07], "O219": [-0.96, 1.82, 1.13], "O241": [1.89, -0.92, -1.36], "O200": [0.29, -2.55, 0.74], "O100": [1.96, -0.3, 1.65], "O258": [1.65, 2.29, 1.67], "O252": [-0.46, 0.9, -3.41], "O223": [1.57, 2.93, -1.11], "O92": [-2.92, 1.55, -1.68], "Hf166": [-2.37, 2.63, -0.1], "Hf163": [0.03, 2.75, -2.57], "Hf162": [-2.34, 0.89, 2.59], "O226": [3.46, 0.93, -0.45], "O120": [0.18, -3.03, -1.83], "Hf145": [-0.04, 3.33, 2.35], "O247": [-3.63, 1.43, 1.06], "O239": [-1.82, -1.65, -3.26], "Hf180": [-3.49, -0.78, -2.12], "O202": [-1.12, 3.73, -1.27], "O255": [0.72, -1.45, -3.98], "O184": [-0.89, 4.64, 1.05], "O204": [-1.65, 2.66, 3.41], "Hf170": [0.27, 0.14, -5.17], "O97": [1.09, 3.3, -4.19], "Hf153": [-0.55, -5.34, -0.9], "Hf168": [-0.74, -3.26, -3.7], "Hf167": [-4.57, 2.2, -2.68], "O88": [-1.47, 3.59, -3.89], "In39": [-0.13, 1.03, 5.46], "O126": [-3.33, 4.27, 0.48], "O127": [0.8, 5.09, -2.51], "O248": [-1.65, -4.84, -2.63], "Hf172": [3.0, 2.32, -4.4], "O72": [-0.76, -1.13, -6.38], "O242": [1.34, 1.77, -5.91], "Hf178": [-0.59, 3.26, -5.67], "O67": [-1.39, -5.49, 3.48], "O201": [-4.38, 3.28, -4.49], "Hf179": [1.83, -5.62, -4.38], "Hf146": [-3.93, -2.99, -5.08], "O136": [4.61, -1.3, -5.79], "O117": [-2.42, 4.16, -6.19], "O89": [4.13, 1.59, -6.02], "O128": [2.89, 4.59, -5.99], "Hf174": [-4.1, 3.21, -6.43], "O113": [-0.38, 3.56, -7.86], "In23": [0.11, 2.19, -9.4], "Zn57": [-2.02, 4.74, -8.15], "O90": [2.56, 1.73, -10.89], "O79": [0.31, -0.1, -11.4]}}, "run_times": ["r²SCAN relaxation in our DFT code (260 atoms): 120 s on 16 vCPUs (AMD EPYC).", "r²SCAN single point with a search for lower states in our DFT code, 6 runs (259 to 261 atoms): 162 to 744 s each on 32 vCPUs (AMD EPYC, Intel Xeon).", "sketches of the reaction's routes from a model of springs: 5 s on 2 vCPUs (AMD EPYC).", "searches for saddles and their ends with a learned potential, and not DFT (261 atoms): 29 s on one shared H100.", "r²SCAN single point in our DFT code, 3 runs (261 atoms): 118 to 216 s each on 16 vCPUs (AMD EPYC, Intel Xeon).", "r²SCAN relaxation of a reaction's end in our DFT code, 8 runs (259 to 261 atoms): 153 to 1,475 s each on 16 vCPUs (AMD EPYC, Intel Xeon).", "r²SCAN elastic band in our DFT code, 2 runs (261 atoms): 1,508 to 1,774 s each on 32 vCPUs (AMD EPYC, Intel Xeon).", "HSE06 single point with a search for lower states in our DFT code, 6 runs (259 to 261 atoms): 60 to 115 s each on one H200.", "HISS single point with a search for lower states in our DFT code, 6 runs (259 to 261 atoms): 78 to 414 s each on one H200.", "RPBE single point with a search for lower states in our DFT code, 6 runs (259 to 261 atoms): 83 to 359 s each on 32 vCPUs (AMD EPYC, Intel Xeon).", "r²SCAN+rVV10 single point with a search for lower states in our DFT code, 6 runs (259 to 261 atoms): 98 to 444 s each on 32 vCPUs (AMD EPYC, Intel Xeon).", "r²SCAN displacements of hydrogen in our DFT code, 3 runs (261 atoms): 635 to 1,020 s each on 16 vCPUs (Intel Xeon)."]}